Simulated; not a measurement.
{"formula": "CuAlO2", "space_group": "R-3m", "property": "point defect", "of": {"defect": "Si on Al's site"}, "method": {"name": "r²SCAN supercell at one k-point, searched from several starting structures in PBEsol, corrected for its size, and set against HSE06's band edges", "program": "VASP 6.6.1, with our DFT code for the band edges and the permittivity, and pydefect 0.10.1 for the correction", "known_error": "Twenty donors' levels were 0.15 eV from measured ones on average, but the seven deeper than 0.1 eV were 0.4 off and the worst 1.4; formation energies were 0.5 eV off for Schottky and Frenkel pairs, nearly all in halides, and a like calculation of neutral oxygen vacancies was 0.8 eV off."}, "notes": ["Charges from +1 to −1 were calculated, in a supercell of 80 atoms whose images lie 9.9 Å apart. There, at one mean-value k-point, away from Γ, VASP relaxed nine defect structures with PBEsol, and then, with r²SCAN, the best at each charge that the defect held. A relaxation stops, often at its first step in the second functional, once it is predicted to gain under 4 meV more in the first or 8 meV in the second, and that gain is counted. One that runs out of steps may have up to 50 meV left. The size correction (after Kumagai and Oba) uses a static permittivity of 6.7 to 10.2 by axis.", "O₂ is taken as no richer than at 1000 K and 1 bar, and all else is at 0 K.", "The remaining notes are on the crystal's structure and ground state.", "r²SCAN puts Cu's and Ag's filled d levels too high, so such a compound's gap is typically 0.8 to 1.5 eV too narrow, and can close."], "caution": "Some of these results are doubtful; see the notes after them.", "structure": {"cell": {"a": 2.845, "c": 16.943}, "sites": [["Cu", "3a", 0, 0, 0], ["Al", "3b", 0, 0, 0.5], ["O", "6c", 0, 0, 0.1098]], "relaxed_in": "r²SCAN", "starting_structure": "a calculated one from the Materials Project"}, "values": {"host_band_gap_eV": 3.48, "stable_charges": [1, 0], "transition_levels": [{"charges": "+1/0", "above_valence_band_eV": 3.36, "below_conduction_band_eV": 0.12, "kind": "shallow donor"}], "formation_energy_with_fermi_level_at_valence_band_top_eV": {"+1": 0.25, "0": 3.62, "-1": 7.34}, "formation_energy_with_fermi_level_in_mid_gap_eV": 2.0, "growth_for_these_energies": {"favours_the_defect": "most", "chemical_potentials_from_elements_at_0_K_eV": {"Si": -5.98, "Al": -6.07}, "in_equilibrium_with": ["elemental Cu", "solid SiO₂ from the Materials Project"]}}, "ground_state": {"method": "r²SCAN", "program": "our DFT code", "energy_above_hull_meV_per_atom": 0, "magnetic_order": "none"}, "notes_on_the_results": {"notes": ["Aligned by the mean electrostatic potential, HSE06's valence-band top lies 0.87 eV below r²SCAN's, and its conduction-band bottom 0.35 eV above r²SCAN's, whose gap is 2.26 eV with the supercell's settings. Unless it is said below, a deep level stays put while those edges move, so its depth changes by that edge's shift.", "The level (+1/0) is shallow: no deeper state of its electron was found by a search that began in PBEsol, and a hydrogen-like model with a calculated band mass of 0.72 free-electron masses binds it by roughly 0.12 eV. No negative state was found to be stable in the gap (though the crossing (+1/−1) lies only 0.06 eV inside the conduction band).", "At a charge of +1, it has 6 O at 1.81 Å, where Al had 6 O at 1.90 Å.", "At a charge of −1 it or the atoms near it can rearrange, but the best such structure that was found misses being stable by 0.24 eV where it comes nearest: it has 3 O at 1.68 Å, where Al had 6 O at 1.90 Å (of which 3 O are now 2.98 to 3.01 Å away), and lies 1.3 Å off the site.", "At a charge of −1 the extra electrons spread widely from each of the search's usual starting structures that settled in PBEsol, whose conduction band lies too low. So four distorted starting structures were relaxed again at a k-point where that band lies 0.49 eV higher. The lowest structure that kept those electrons localised was relaxed in r²SCAN at the usual k-point, and kept them there too.", "Only the nearest neighbours are listed, so longer bonds may be left out. HSE06 often makes so wide a gap too narrow, by a few tenths of an eV or, in the widest, by over 2 eV, so levels may lie further from one edge or both than is given, and one just inside the true gap may be missed. The edges' error also passes into the formation energies of charged states, and of those with a shallow or localised carrier."]}, "run_times": {"this_property": ["Our DFT code, r²SCAN single point (4 atoms, 256 k-points): 4 s on 4 vCPUs (Intel Xeon).", "Our DFT code, HSE06 single point with band energies (4 atoms, 256 k-points, bands at 5 k-points): 23 s on 16 vCPUs (AMD EPYC).", "Our DFT code, r²SCAN single point with band energies (4 atoms, 500 k-points, bands at 4 k-points): 5 s on 4 vCPUs (AMD EPYC).", "Our DFT code, r²SCAN DFPT Γ-point phonons, permittivity and Born charges with their ground state (4 atoms, 400 k-points, further k-points of its own for the field's response): 13 s on 4 vCPUs (AMD EPYC).", "pydefect, finite-size charge corrections, 9 runs: 2 to 3 s each on 4 vCPUs, summing to 21 s.", "Its runs, timed or not, include those on the perfect crystal, and any on an element, but not those behind its hull of competing phases."]}}